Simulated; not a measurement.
{"material": "amorphous Hf₈₂La₁₈ oxynitride with 32% N", "family": "amorphous high-κ oxides", "design": {"base": "Hf", "second": "La", "second_percent": 18, "third": null, "third_percent": 0, "fourth": null, "fourth_percent": 0, "nitrogen": 32}, "nominal_atomic_percent": {"Hf": 30.98, "La": 6.8, "N": 19.91, "O": 42.31}, "method": "One cell of this glass, which learned potentials quenched from the melt and DFT then relaxed. One cell's values scatter about the glass's. Springs kept the hot anions from pairing. So fast a quench leaves more disorder than a real glass has, and the composition may really crystallise or unmix. VASP then calculated the cells in r²SCAN+rVV10 at one k-point, without spin. A cell counts as relaxed if no force is over 0.15 eV/Å. A learned potential proposes how the ions follow a strain or a field, and directions in which it slides are pinned. That can leave one cell's modulus a fifth too high. The moduli are Voigt's averages, an upper bound. Neighbours are counted within 1.32 times the cation's usual distance to its three nearest anions, and their means are over the cations. The mean bond length averages each kind of bond's median. The formation energy is from the elements' crystals and molecules, whose runs had their own cutoff and k-meshes, with no correction. The electrons' responses are plain r²SCAN's. The spectrum is of independent electrons on a finer mesh, with the empty bands raised by HSE06's shift. Tauc's line is fitted where α is 30,000 to 200,000 per cm, and no gap is given where it ends well below the cells' lowest transitions. The index is at 633 nm, from ε∞ in a finite field, with that spectrum's dispersion.", "check_against_measurements": {"summary": "Against measurements on dense films and bulk glasses of oxides and oxynitrides, this method's mean error, and its root-mean-square error in a change, were: density 1% low and 5% (45 cases); Young's modulus 18% low and 21% (29 cases); index 1% high and 3% (34 cases); dielectric constant κ 3% low and 37% (76 cases); Tauc gap 13% low and 23% (31 cases, and 1 with no value). Over amorphous materials of all sorts, they were 1% high and 2% for 50 bond lengths, and 1% high and 13% for 53 coordination numbers. No formation energy or thermal conductivity was compared.", "properties": {"density": {"bar": "met", "least_change_taken_as_resolved": "12%"}, "Young's modulus": {"bar": "missed, with an error in a change of 21% (23% among films), against a bar of 11% and 64% for predicting no change", "least_change_taken_as_resolved": "26%"}, "refractive index": {"bar": "missed, with an error in a change of 4.1% among films, against a bar of 3.5% and 19% for predicting no change", "least_change_taken_as_resolved": "7%"}, "dielectric constant κ": {"bar": "missed, with an error in a change of 37% (45% among films), against a bar of 15% and 90% for predicting no change", "least_change_taken_as_resolved": "57%"}, "Tauc gap": {"bar": "missed, with an error in a change of 23%, against a bar of 9% and 39% for predicting no change", "least_change_taken_as_resolved": "26%"}, "mean bond length": {"bar": "missed, with an error in a change of 2.7% among films, against a bar of 2% and 22% for predicting no change", "least_change_taken_as_resolved": "4%"}, "mean coordination number": {"bar": "missed, with an error in a change of 13% (15% among films), against a bar of 10% and 69% for predicting no change", "least_change_taken_as_resolved": "17%"}}}, "atoms_in_the_cell": {"Hf": 32, "La": 7, "N": 21, "O": 43}, "density_g_per_cm3": 9.007, "youngs_modulus_gpa": 136.26, "mean_coordination": 5.974, "mean_bond_length_angstrom": 2.2, "formation_energy_ev_per_atom": -3.058, "static_dielectric_constant": 20.726, "refractive_index": 2.31, "tauc_gap_ev": 3.527, "bulk_modulus_gpa": 102.527, "shear_modulus_gpa": 53.289, "electronic_dielectric_constant": 5.062, "hse06_gap_between_levels_at_gamma_ev": 3.667, "failures": [], "structure_from_the_learned_potential": {"cubic_cell_side_angstrom": 11.232, "positions_angstrom": {"Hf": [[4.506, 3.207, 5.86], [6.587, 10.154, 3.138], [1.261, 8.773, 7.224], [1.233, 7.288, 4.462], [10.179, 4.329, 6.353], [8.673, 2.222, 8.827], [3.157, 2.979, 0.117], [2.489, 8.75, 10.529], [10.627, 5.089, 3.485], [3.174, 0.271, 8.657], [5.496, 2.886, 9.344], [4.724, 10.664, 0.425], [1.306, 0.373, 1.115], [5.515, 7.14, 5.154], [4.52, 5.788, 0.627], [10.082, 0.281, 6.868], [7.447, 0.97, 0.942], [0.654, 2.666, 9.232], [10.806, 10.082, 9.784], [4.604, 8.57, 8.022], [6.343, 11.101, 9.054], [6.791, 7.272, 2.084], [1.229, 10.386, 4.23], [3.474, 5.035, 3.455], [4.19, 10.775, 5.726], [9.924, 6.865, 9.052], [4.167, 1.222, 3.252], [7.324, 8.35, 10.41], [1.552, 2.38, 6.008], [7.176, 5.665, 7.711], [3.316, 8.767, 2.505], [6.957, 0.953, 6.075]], "La": [[6.879, 4.207, 3.651], [10.302, 9.045, 1.859], [9.866, 1.658, 3.62], [2.535, 5.471, 7.776], [8.715, 4.459, 0.341], [9.183, 7.585, 5.29], [1.042, 5.768, 0.71]], "N": [[5.256, 5.865, 2.516], [3.296, 10.45, 3.831], [4.298, 1.354, 10.141], [7.221, 1.682, 10.156], [3.316, 1.519, 5.3], [10.263, 7.079, 3.32], [3.019, 4.535, 1.436], [5.87, 0.198, 4.562], [5.314, 9.18, 1.839], [1.303, 8.732, 2.932], [6.977, 8.226, 3.933], [5.25, 0.609, 7.414], [0.315, 8.935, 5.433], [2.767, 10.157, 0.849], [1.849, 1.642, 7.946], [9.222, 5.833, 7.386], [4.361, 9.855, 9.729], [0.234, 0.214, 2.823], [4.959, 4.112, 10.757], [5.671, 0.757, 1.807], [3.02, 9.925, 7.192]], "O": [[10.4, 0.875, 8.911], [10.3, 5.887, 10.665], [10.712, 11.022, 0.268], [10.602, 9.786, 7.706], [1.544, 10.211, 9.325], [5.363, 6.718, 7.414], [0.499, 8.501, 11.009], [0.599, 3.918, 7.485], [6.56, 2.824, 5.684], [8.0, 0.349, 7.852], [6.84, 10.383, 10.963], [3.47, 7.199, 3.947], [2.666, 4.128, 5.591], [6.602, 9.105, 8.566], [3.162, 7.496, 9.021], [1.913, 4.141, 10.04], [0.511, 7.274, 8.391], [6.005, 7.102, 0.072], [10.654, 4.25, 1.674], [4.928, 5.134, 5.099], [11.147, 5.883, 5.461], [8.182, 2.566, 1.903], [7.272, 3.759, 8.393], [5.143, 8.915, 6.022], [0.351, 0.664, 5.612], [7.226, 6.174, 5.696], [9.276, 8.722, 9.733], [0.117, 3.224, 4.742], [4.584, 3.175, 3.593], [9.069, 4.246, 4.547], [9.97, 3.296, 9.819], [9.466, 2.395, 6.888], [3.05, 7.312, 0.701], [8.224, 8.241, 0.98], [2.261, 7.241, 6.306], [4.46, 3.738, 7.787], [7.758, 6.571, 9.427], [8.761, 0.224, 5.311], [2.863, 1.656, 1.777], [1.381, 1.806, 10.922], [1.443, 5.561, 3.262], [7.973, 5.614, 2.156], [8.3, 10.903, 2.302]]}}, "structure_relaxed_by_dft": {"cubic_cell_side_angstrom": 11.222, "positions_angstrom": {"Hf": [[4.5, 3.213, 5.863], [6.649, 10.158, 3.149], [1.258, 8.752, 7.245], [1.217, 7.275, 4.461], [10.157, 4.314, 6.334], [8.671, 2.213, 8.796], [3.165, 2.987, 0.122], [2.491, 8.74, 10.511], [10.575, 5.098, 3.462], [3.142, 0.269, 8.658], [5.508, 2.899, 9.361], [4.724, 10.682, 0.431], [1.342, 0.377, 1.123], [5.512, 7.112, 5.149], [4.528, 5.802, 0.664], [10.042, 0.24, 6.856], [7.47, 0.98, 0.932], [0.653, 2.668, 9.237], [10.794, 10.087, 9.768], [4.593, 8.549, 8.003], [6.332, 11.112, 9.044], [6.828, 7.27, 2.101], [1.219, 10.395, 4.243], [3.44, 5.019, 3.487], [4.183, 10.752, 5.725], [9.891, 6.876, 9.043], [4.19, 1.213, 3.265], [7.314, 8.361, 10.404], [1.541, 2.371, 5.995], [7.16, 5.646, 7.689], [3.32, 8.757, 2.514], [6.947, 0.951, 6.065]], "La": [[6.872, 4.176, 3.624], [10.308, 9.068, 1.84], [9.844, 1.647, 3.642], [2.526, 5.45, 7.772], [8.726, 4.439, 0.336], [9.188, 7.612, 5.299], [1.038, 5.774, 0.715]], "N": [[5.285, 5.884, 2.559], [3.276, 10.467, 3.831], [4.304, 1.357, 10.134], [7.217, 1.688, 10.137], [3.296, 1.519, 5.3], [10.296, 7.105, 3.316], [3.025, 4.543, 1.453], [5.858, 0.209, 4.545], [5.325, 9.195, 1.877], [1.31, 8.737, 2.949], [7.023, 8.238, 3.945], [5.241, 0.605, 7.389], [0.305, 8.936, 5.447], [2.771, 10.123, 0.844], [1.819, 1.623, 7.928], [9.204, 5.82, 7.381], [4.338, 9.844, 9.724], [0.236, 0.228, 2.819], [4.956, 4.122, 10.775], [5.705, 0.777, 1.808], [3.018, 9.909, 7.185]], "O": [[10.382, 0.859, 8.882], [10.284, 5.883, 10.645], [10.74, 11.051, 0.249], [10.571, 9.744, 7.701], [1.532, 10.165, 9.273], [5.359, 6.706, 7.376], [0.495, 8.499, 11.002], [0.575, 3.895, 7.484], [6.54, 2.822, 5.662], [7.99, 0.332, 7.846], [6.823, 10.389, 10.953], [3.45, 7.174, 3.942], [2.651, 4.133, 5.581], [6.567, 9.11, 8.568], [3.169, 7.472, 9.013], [1.9, 4.152, 10.036], [0.503, 7.241, 8.396], [6.017, 7.103, 0.099], [10.661, 4.247, 1.652], [4.909, 5.123, 5.113], [11.096, 5.873, 5.439], [8.18, 2.584, 1.915], [7.271, 3.748, 8.388], [5.132, 8.898, 5.996], [0.315, 0.671, 5.595], [7.225, 6.152, 5.667], [9.253, 8.734, 9.739], [0.108, 3.231, 4.732], [4.546, 3.174, 3.599], [9.049, 4.214, 4.535], [9.964, 3.271, 9.815], [9.413, 2.362, 6.837], [3.056, 7.317, 0.707], [8.217, 8.278, 0.99], [2.249, 7.227, 6.308], [4.46, 3.742, 7.792], [7.728, 6.588, 9.391], [8.724, 0.143, 5.294], [2.919, 1.624, 1.74], [1.43, 1.771, 10.875], [1.414, 5.536, 3.267], [8.026, 5.617, 2.182], [8.348, 10.919, 2.287]]}}, "run_times": ["melt and quench on the learned potential PET-MAD-S 1.6 (with VASP's single points, to correct its pressure), 6 runs (95 to 103 atoms): 4,774 to 10,873 s each on 4 vCPUs (AMD EPYC).", "r²SCAN+rVV10 relaxation in VASP, 6 runs (95 to 103 atoms): 472 to 3,443 s each on 16 vCPUs (AMD EPYC).", "r²SCAN response to a field in VASP, 4 runs (95 to 103 atoms): 1,804 to 2,807 s each on 16 vCPUs (AMD EPYC).", "r²SCAN+rVV10 force constants in VASP, 4 runs (95 to 103 atoms): 1,142 to 1,555 s each on 16 vCPUs (AMD EPYC).", "r²SCAN+rVV10 elastic constants in VASP, 6 runs (95 to 103 atoms): 1,685 to 6,091 s each on 16 vCPUs (AMD EPYC, Intel Xeon).", "HSE06 levels in VASP, 4 runs (95 to 103 atoms): 239 to 524 s each on 16 vCPUs (AMD EPYC).", "r²SCAN optical spectrum in VASP, 4 runs (95 to 103 atoms): 1,038 to 1,326 s each on 16 vCPUs (AMD EPYC)."]}